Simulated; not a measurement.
{"formula": "Cu2InAlSeS3", "space_group": "P1", "property": "Pockels effect", "method": {"name": "r²SCAN perturbation theory for χ⁽²⁾, the Raman tensors, the Born charges and the vibrations at Γ, in a clamped cell at 0 K and at low optical frequency", "program": "The DFT code, with our own scripts for combining those by Veithen, Gonze and Ghosez's formula", "known_error": "In our tests on three crystals whose gaps in r²SCAN are under 1.5 eV, CdSe's r was 0.9 times the measured one, GaAs's 1.4 times, and CuCl's had the wrong sign."}, "notes": ["r is in Voigt's notation, with x along a, y along b and z normal to both. Symmetry gives the entries that aren't listed, and all change sign in the inverted crystal.", "Each largest value is over all polarisations of the light and directions of the field. The field's sense, which isn't given, is the one that makes r positive, and its parts' signs follow that.", "A field E changes the refractive index n by −n³rE/2.", "Copper's filled 3d levels lie too high in r²SCAN, which often makes the gap far too narrow, so the electrons' response may be several times too large.", "The electrons' and the ions' parts are given for the six largest entries only.", "The remaining notes are on the crystal's structure and ground state.", "r²SCAN puts Cu's and Ag's filled d levels too high, so such a compound's gap is typically 0.6 to 1.1 eV too narrow, and can close."], "values": {"largest_r_pm_per_V": 3.43, "largest_n3r_pm_per_V": 68.8, "largest_n3r_over_the_permittivity_along_the_field_pm_per_V": 6.97, "of_the_largest_r": {"light_polarised": "at θ = 54° from z and φ = 108° from x", "field": "at θ = 51° from z and φ = 112° from x", "electrons_part_pm_per_V": 2.85, "ions_part_pm_per_V": 0.57, "clamped_permittivity_along_the_field": 9.87, "vibrations_that_give_most": [{"frequency_cm-1": 316, "part_pm_per_V": 0.6, "kinetic_energy": "76% on S and 14% on Al"}, {"frequency_cm-1": 256, "part_pm_per_V": 0.5, "kinetic_energy": "76% on S and 14% on Cu"}, {"frequency_cm-1": 305, "part_pm_per_V": -0.48, "kinetic_energy": "84% on S and 14% on In"}]}, "r_pm_per_V": {"r23": 1.59, "r42": 1.51, "r41": -1.27, "r52": -1.25, "r63": -1.22, "r22": 0.93, "r51": -0.92, "r43": 0.78, "r13": -0.72, "r32": 0.56, "r33": 0.48, "r61": 0.39, "r12": 0.31, "r11": 0.3, "r53": 0.17, "r31": 0.12, "r62": 0.11, "r21": -0.01}, "electrons_parts_pm_per_V": {"r23": 1.69, "r42": 1.71, "r41": -0.11, "r52": -0.09, "r63": -0.1, "r22": 1.03}, "ions_parts_pm_per_V": {"r23": -0.1, "r42": -0.2, "r41": -1.16, "r52": -1.16, "r63": -1.12, "r22": -0.1}, "refractive_indices_for_light_polarised": {"at θ = 36° from z and φ = −33° from x": 2.679, "at θ = 82° from z and φ = −135° from x": 2.697, "at θ = 55° from z and φ = 129° from x": 2.72}}, "structure": {"cell": {"a": 5.475, "b": 5.48, "c": 6.693, "alpha": 113.85, "beta": 114.16, "gamma": 90.2}, "sites": [["Cu", "1a", 0, 0, 0], ["Cu", "1a", 0.2052, 0.7333, 0.4714], ["In", "1a", 0.7319, 0.26, 0.4843], ["Al", "1a", 0.4743, 0.516, 0.9921], ["Se", "1a", 0.5916, 0.1204, 0.7517], ["S", "1a", 0.1283, 0.6495, 0.753], ["S", "1a", 0.3371, 0.392, 0.2228], ["S", "1a", 0.8527, 0.8568, 0.2224]], "relaxed_in": "r²SCAN", "starting_structure": "a calculated one from the Open Quantum Materials Database"}, "ground_state": {"method": "r²SCAN", "program": "dft", "energy_above_hull_meV_per_atom": 25, "magnetic_order": "none"}, "notes_on_the_results": {"notes": ["The electrons' response keeps r²SCAN's own gap, which is about 1.0 eV on its k-mesh, though a mesh can miss the band edges. The cell is clamped, as above its acoustic resonances, so the part that a piezoelectric strain adds is left out.", "The product n³r is largest for about the same light and field as r.", "The ratio of n³r to the clamped permittivity along the field is largest for about the same light and field as r."]}, "run_times": {"this_property": ["r²SCAN DFPT Raman tensors and χ⁽²⁾ with their ground state (8 atoms, 100 k-points, 800-point k-mesh for the density and further k-points of its own for the field's response): 19 min on 16 vCPUs (AMD EPYC).", "r²SCAN DFPT Γ-point phonons, permittivity and Born charges with their ground state (8 atoms, 150 k-points, 448-point k-mesh for the density and further k-points of its own for the field's response): 2.3 min on 16 vCPUs (AMD EPYC).", "Together these used 5.7 vCPU-hours."]}}